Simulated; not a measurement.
{"formula": "Tl2H2S", "space_group": "C2/m", "property": "relaxed structure and formation energy", "method": {"name": "r²SCAN+rVV10", "program": "our DFT code", "known_error": "On layered crystals in our tests, it missed measured formation enthalpies by 0.08 eV per atom and volumes by 1.9% on average. Its competing phases and elements may have used any of our builds. Put on one zero, their energies agreed within 0.13 meV per atom in nine of ten, but about one magnetic run in fifty ended in another state."}, "notes": ["A learned potential took the relaxation's first steps, and DFT finished it. No distortion of lower symmetry was looked for, except any that an order of spins or orbitals brings, so the crystal may be unstable against one.", "The values with spin–orbit coupling rest on a further run, with no atom moved. All the others leave it out. In our tests on six compounds, our DFT code and VASP differed by 0.01 eV per atom on average in the coupling's effect on the formation energy.", "The hull is built from a list of measured and predicted phases of these elements, in the same method. Most of those were relaxed by a learned potential and then loosely by DFT, which in a few left the potential's cell as it was.", "Without spin–orbit coupling, which lowers free atoms of Tl, Pb, Bi and Po, the cohesive energy is too high.", "The formation energy leaves out zero-point energy, which matters with so much hydrogen.", "The formation energy is relative to hcp Tl, H₂ molecules and orthorhombic S₈.", "Our list of phases has no other structure of this formula, so none was compared.", "The gap in r²SCAN+rVV10 is typically 20 to 30% too narrow, by our tests.", "With spin–orbit coupling a gap in r²SCAN+rVV10 is usually too narrow, so it needn't be nearer the real one than the gap without."], "structure": {"cell": {"a": 6.895, "b": 3.986, "c": 9.838, "beta": 101.73}, "sites": [["Tl", "4i", 0.2803, 0, 0.8186], ["H", "4i", 0.4741, 0, 0.5298], ["S", "2a", 0, 0, 0]], "relaxed_in": "r²SCAN+rVV10", "before_relaxation": {"source": "a calculated one from the Alexandria database", "space_group": "C2/m", "cell": {"a": 7.165, "b": 4.144, "c": 9.601, "beta": 102.05}, "sites": [["Tl", "4i", 0.2815, 0, 0.8182], ["H", "4i", 0.4798, 0, 0.5333], ["S", "2a", 0, 0, 0]]}}, "values": {"formation_energy_eV_per_atom": -0.204, "energy_above_hull_meV_per_atom": 49, "cohesive_energy_eV_per_atom": 2.69, "band_gap_eV": 1.3, "gap_is_direct": false, "least_direct_gap_eV": 1.68, "density_g_per_cm3": 5.56, "volume_Å3_per_atom": 26.47, "magnetic_order": "none", "formation_energy_with_spin_orbit_eV_per_atom": -0.16, "band_gap_with_spin_orbit_eV": 1.17, "least_direct_gap_with_spin_orbit_eV": 1.54, "dimensions_of_bonding": 2, "is_polar": false, "nearest_neighbours_Å": {"H–H": 0.75, "Tl–S": 2.88}, "neighbours": {"Tl": "3 S (1 at 2.88 and 2 at 2.89 Å) [TlS₃ trigonal pyramid]", "H": "1 H at 0.75 Å", "S": "6 Tl (2 at 2.88 and 4 at 2.89 Å)"}, "shortest_distances_of_other_pairs_Å": {"Tl–Tl": 3.98}, "lowest_mixture_of_other_formulas": [{"formula": "Tl2S", "space_group": "P3", "share_of_atoms": 0.6, "formation_energy_eV_per_atom": -0.418, "structure_is_from": "the Materials Project"}, {"formula": "H2", "space_group": "I4/mmm", "share_of_atoms": 0.4, "formation_energy_eV_per_atom": -0.004, "structure_is_from": "the Materials Project"}], "energy_above_that_mixture_meV_per_atom": 49}, "notes_on_the_results": {"notes": ["Through its 3 S, Tl shares edges with 3 Tl, and corners with 9 Tl (Tl–S–Tl 87 to 180°).", "The strongest bonds, judged by their lengths, form layers and separate H₂ groups, and the shortest contact between those is Tl–H at 3.38 Å.", "No moments survive from a start with parallel spins.", "The band gap is indirect, from the zone-boundary point k = (0, 0, 0.5) to the zone-boundary point k = (1, 0, −0.5). The least direct gap lies at the zone-boundary point k = (1, 0, −0.5). Here k is in the reciprocal axes of the conventional cell."]}, "run_times": {"relaxation_and_ground_state": ["The learned potential PET-MAD, first guess at the structure, which DFT may not use (5 atoms): 10 s on 4 vCPUs (AMD EPYC).", "Our DFT code, r²SCAN+rVV10 single point, 2 runs (5 atoms): 5 s (50 k-points) and 7 s (72 k-points, spin-polarised) on 4 vCPUs (Intel Xeon).", "Our DFT code, r²SCAN+rVV10 relaxation (5 atoms, 72 k-points, 11 steps): 17 s on 4 vCPUs (Intel Xeon).", "Our DFT code, r²SCAN+rVV10 relaxation (5 atoms, 288 k-points, 5 steps): 7 s on 16 vCPUs (Intel Xeon).", "Our DFT code, r²SCAN+rVV10 single point with band energies, 2 runs (5 atoms, 72 k-points): 6 s (bands at 10 k-points) and 11 s (bands at 127 k-points) on 4 vCPUs (Intel Xeon).", "Our DFT code, r²SCAN+rVV10+SOC single point with band energies (5 atoms, 50 k-points, bands at 9 k-points): 9 s on 4 vCPUs (Intel Xeon).", "Our DFT code, r²SCAN+rVV10+SOC single point with band energies (5 atoms, 50 k-points, with a search for the band edges over many further k-points): 6 s on 16 vCPUs (Intel Xeon).", "Together these used 7.8 vCPU-minutes."]}}